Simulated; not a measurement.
{"formula": "TaMo6", "space_group": "I4/mmm", "property": "plasma frequency and Fermi velocity", "method": {"name": "r²SCAN", "program": "The DFT code and BoltzTraP2 26.3.1", "known_error": "In our tests on 28 metals, its plasma frequencies missed the measured ones by 13% in the median and were mostly too high, most of all in the magnets Fe and FeSn, at 1.7 and 2.6 times the measured."}, "notes": ["BoltzTraP2 interpolated the bands from 3139 irreducible k-points. The sums over the Fermi surface are at 300 K, without spin–orbit coupling. The plasma frequency is Drude's, unscreened. All electrons are taken to have one mean free path λ, which isn't calculated. Correlations that make electrons heavier are left out."], "structure": {"cell": {"a": 3.165, "c": 22.262}, "sites": [["Ta", "2a", 0, 0, 0], ["Mo", "4e", 0, 0, 0.1432], ["Mo", "4e", 0, 0, 0.2846], ["Mo", "4e", 0, 0, 0.4257]], "relaxed_in": "r²SCAN", "starting_structure": "a calculated one from the Alexandria database"}, "values": {"plasma_frequency_eV": 6.23, "rms_fermi_velocity_1e5_m_per_s": 7.78, "resistivity_times_mean_free_path_1e-16_ohm_m2": 10.5, "lowest_plasma_frequency_eV": 6.02, "highest_plasma_frequency_eV": 6.33, "resistivity_times_mean_free_path_along_best_axis_1e-16_ohm_m2": 10.4, "resistivity_times_mean_free_path_along_worst_axis_1e-16_ohm_m2": 10.7}, "ground_state": {"method": "r²SCAN", "program": "dft", "energy_above_hull_meV_per_atom": 0, "magnetic_order": "none"}, "notes_on_the_results": {"notes": ["The plasma frequency is 6.33 eV in the ab plane and 6.02 along c, with a root mean square of 6.23. On their own k-mesh, these sums have 0.39 states per eV and atom at the Fermi level.", "The resistivity times λ is 10.4 × 10⁻¹⁶ Ω m² in the ab plane and 10.7 along c, with a harmonic mean of 10.5."]}, "run_times": {"this_property": ["r²SCAN single point with band energies, 2 runs (7 atoms, 400 k-points): 9 s (bands at 72 k-points) and 13 s (bands at 198 k-points) on 4 vCPUs (AMD EPYC).", "r²SCAN single point with band energies, 9 runs (7 atoms, 400 k-points): from 7 s (bands at 320 k-points) to 18 s (bands at 1,235 k-points) on 16 vCPUs (AMD EPYC), summing to 1.7 min.", "BoltzTraP2, band interpolation and Boltzmann transport, 5 runs (7 atoms, 9 bands): from 14 s (72 irreducible k-points) to 72 s (3,139 irreducible k-points) on 4 vCPUs (AMD EPYC), summing to 2.3 min.", "Together these used 37 vCPU-minutes."]}}